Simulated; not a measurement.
{"formula": "Cs5RbZnCoO5", "space_group": "Cm", "property": "relaxed structure and formation energy", "method": {"name": "r²SCAN+U+rVV10 (U = 2.3 eV on Co)", "program": "dft", "known_error": "On oxides and halides with a U in our tests, it missed measured formation enthalpies by 0.03 eV per atom and volumes by 2% on average. Its competing phases and elements may have used any of our builds. Put on one zero, their energies agreed within 0.13 meV per atom in nine of ten, but about one magnetic run in fifty ended in another state."}, "notes": ["A learned potential took the relaxation's first steps, and DFT finished it. No distortion of lower symmetry was looked for, except any that an order of spins or orbitals brings, so the crystal may be unstable against one.", "The hull is built from a list of measured and predicted phases of these elements, in the same method. Most of those were relaxed by a learned potential and then loosely by DFT, which in a few left the potential's cell as it was.", "The energies of the metals with a U, and of O₂, F₂ and Cl₂, each have a shift that is fitted to measured formation enthalpies.", "A label such as Cs1 counts that element's sites, in the structure's order.", "Our list of phases has no other structure of this formula, so none was compared.", "In our tests on oxides, the gap in r²SCAN with a U missed measured ones by 0.5 eV on average, and was about as often too wide as too narrow.", "r²SCAN+U+rVV10 can choose the wrong magnetic order, or give one to a crystal that really has none."], "caution": "Some of these results are doubtful; see the notes after them.", "values": {"formation_energy_eV_per_atom": -1.373, "energy_above_hull_meV_per_atom": 21, "band_gap_eV": 1.63, "gap_is_direct": false, "least_direct_gap_eV": 1.85, "density_g_per_cm3": 4.93, "volume_Å3_per_atom": 24.72, "magnetic_order": "ferromagnetic", "kind_of_order_is_decided_in_this_method": false, "net_moment_μB_per_formula_unit": 3.0, "dimensions_of_bonding": 3, "is_polar": true, "nearest_neighbours_Å": {"Co–O": 1.82, "Zn–O": 1.88, "Cs–O": 2.79, "Rb–O": 2.84}, "neighbours": {"Cs1": "5 O (1 at 3.02, 2 at 3.08 and 2 at 3.36 Å)", "Cs2": "4 O at 2.79 to 3.08 Å [CsO₄, with angles of 92 to 147°; 1 more O at 3.97 Å]", "Cs3": "5 O at 2.99 to 3.13 Å", "Rb": "4 O (2 at 2.84 and 2 at 3.14 Å) [RbO₄, all to one side, with angles of 62, 69, 86 and 120°]", "Zn": "3 O (2 at 1.88 and 1 at 1.91 Å) [ZnO₃ trigonal plane]", "Co": "3 O (2 at 1.82 and 1 at 1.93 Å) [CoO₃ trigonal plane]", "O1": "1 Zn at 1.91 Å, 1 Co at 1.93 Å (Zn–O–Co 148°) and 3 Cs (2 at 3.00 and 1 at 3.02 Å)", "O2": "1 Co at 1.82 Å, 5 Cs at 2.86 to 3.13 Å and 1 Rb at 3.14 Å", "O3": "1 Zn at 1.88 Å, 5 Cs at 2.79 to 3.36 Å and 1 Rb at 2.84 Å"}, "shortest_distances_of_other_pairs_Å": {"Rb–Zn": 3.17, "Rb–Co": 3.36, "Cs–Co": 3.38, "Cs–Zn": 3.41, "Cs–Rb": 3.42, "Cs–Cs": 3.63, "Zn–Co": 3.69}, "lowest_mixture_of_other_formulas": [{"formula": "Cs4CoO3", "space_group": "P-1", "share_of_atoms": 0.359, "formation_energy_eV_per_atom": -1.325, "structure_is_by_analogy": true}, {"formula": "Cs2Rb4Zn2O5", "space_group": "C2/m", "share_of_atoms": 0.25, "formation_energy_eV_per_atom": -1.453, "structure_is_from": "OQMD"}, {"formula": "Cs2ZnO2", "space_group": "P2_1/c", "share_of_atoms": 0.192, "formation_energy_eV_per_atom": -1.515, "structure_is_from": "the Materials Project"}, {"formula": "Cs7Co2O6", "space_group": "C2", "share_of_atoms": 0.192, "formation_energy_eV_per_atom": -1.373, "structure_is_by_analogy": true}, {"formula": "Co", "share_of_atoms": 0.006}], "energy_above_that_mixture_meV_per_atom": 21}, "structure": {"cell": {"a": 7.47, "b": 12.077, "c": 7.198, "beta": 98.28}, "sites": [["Cs", "2a", 0, 0, 0], ["Cs", "4b", 0.1476, 0.2955, 0.804], ["Cs", "4b", 0.1661, 0.2563, 0.3068], ["Rb", "2a", 0.2692, 0, 0.6545], ["Zn", "2a", 0.8562, 0, 0.4743], ["Co", "2a", 0.4558, 0, 0.1077], ["O", "2a", 0.7004, 0, 0.2397], ["O", "4b", 0.3546, 0.1328, 0.0313], ["O", "4b", 0.4528, 0.3677, 0.5858]], "relaxed_in": "r²SCAN+U+rVV10 (U = 2.3 eV on Co)", "before_relaxation": {"source": "a calculated one from the Open Quantum Materials Database", "space_group": "Cm", "cell": {"a": 7.41, "b": 12.279, "c": 7.245, "beta": 96.16}, "sites": [["Cs", "2a", 0, 0, 0], ["Cs", "4b", 0.1536, 0.291, 0.8114], ["Cs", "4b", 0.1581, 0.2608, 0.3121], ["Rb", "2a", 0.2786, 0, 0.6349], ["Zn", "2a", 0.8558, 0, 0.4839], ["Co", "2a", 0.4541, 0, 0.1124], ["O", "2a", 0.6895, 0, 0.2597], ["O", "4b", 0.3576, 0.1323, 0.0408], ["O", "4b", 0.4592, 0.3682, 0.5908]]}}, "notes_on_the_results": {"notes": ["Another state ties with parallel spins, which are shown by convention.", "Through its 3 O, Zn shares a corner with 1 Co. Through its 3 O, Co shares a corner with 1 Zn. That count leaves out Cs and Rb.", "The formation energy is relative to bcc Cs, bcc Rb, hcp Zn, Co's fitted energy and O₂'s fitted energy.", "The lowest calculated mixture of competing phases rests on the fitted energy of Co, with which that metal's compounds are usually off by 0.1 eV for each of its atoms, and seldom by over 0.3. Alloys and other metal-rich compounds of Co are left out in r²SCAN+U+rVV10, and one of them might lower the mixture.", "The magnetic order is undecided, since the lowest states are too close to rank with confidence. The spins lie 7.1 Å or more apart and hardly couple, so they would be paramagnetic at all but the lowest temperatures.", "The gap depends on the order: in r²SCAN+U+rVV10 and on the same k-points, another state, with opposed spins and no net moment, has a gap that is 0.10 eV wider.", "Occupations of the d shells' natural orbitals, out of 1 for each spin, with U = 2.3 eV on Co: Co, majority 1.00 × 2, 0.99 × 2, 0.95 and minority 0.99, 0.86, 0.24, 0.18, 0.10.", "The electrons with a U may settle in several states, and this is the lowest that a search found in this cell.", "The band gap runs from the top of the valence bands at the zone-boundary point k = (0, 1, 0) in the minority spin to the bottom of the conduction bands at Γ in the other. The least direct gap within one spin lies at Γ. Here k is in the reciprocal axes of the conventional cell."]}, "run_times": {"relaxation_and_ground_state": ["The learned potential PET-OMat, first guess at the structure, which DFT may not use (13 atoms): 11 s on 4 vCPUs (AMD EPYC).", "r²SCAN+U+rVV10 single point, 12 runs (13 atoms): from 7 s (3×3×3 k-mesh, light settings) to 18 s (30 k-points, spin-polarised) on 4 vCPUs (AMD EPYC), summing to 2.5 min.", "r²SCAN+U+rVV10 single point, 8 runs (spin-polarised): from 7 s (26 atoms, 12 k-points, light settings) to 40 s (26 atoms, 64 k-points) on 16 vCPUs (AMD EPYC), summing to 1.8 min.", "r²SCAN+U+rVV10 search for the lowest filling of the orbitals, 2 runs (13 atoms, 8 k-points, spin-polarised, light settings): 14 to 37 s each on 4 vCPUs (AMD EPYC).", "r²SCAN+U+rVV10 relaxation (13 atoms, 30 k-points, spin-polarised, 7 steps): 16 s on 16 vCPUs (AMD EPYC).", "r²SCAN+U+rVV10 single point with band energies, 2 runs (13 atoms, 128 k-points, spin-polarised): 14 s (bands at 15 k-points) and 20 s (bands at 77 k-points) on 16 vCPUs (AMD EPYC).", "Together these used 56 vCPU-minutes."]}}